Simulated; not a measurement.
{"formula": "Sr3P14", "space_group": "P2_1/c", "property": "point defect", "of": {"defect": "Se on P's site", "site": ["P", "4e", 0.4266, 0.5516, 0.8186]}, "method": {"name": "r²SCAN supercell at one k-point, searched from several starting structures in PBEsol, corrected for its size, and set against HSE06's band edges", "program": "VASP 6.6.1, with our DFT code for the band edges and the permittivity, and pydefect 0.10.1 for the correction", "known_error": "Twenty donors' levels were 0.15 eV from measured ones on average, but the seven deeper than 0.1 eV were 0.4 off and the worst 1.4; formation energies were 0.5 eV off for Schottky and Frenkel pairs, nearly all in halides, and a like calculation of neutral oxygen vacancies was 0.8 eV off."}, "notes": ["The remaining notes are on the crystal's structure and ground state.", "The gap in r²SCAN is typically 20 to 30% too narrow, by our tests."], "caution": "Some of these results are doubtful; see the notes after them.", "structure": {"cell": {"a": 6.386, "b": 12.804, "c": 11.782, "beta": 122.72}, "sites": [["Sr", "2a", 0, 0, 0], ["Sr", "4e", 0.1954, 0.1578, 0.3872], ["P", "4e", 0.0273, 0.1472, 0.6461], ["P", "4e", 0.2454, 0.2273, 0.1376], ["P", "4e", 0.2526, 0.0021, 0.684], ["P", "4e", 0.2792, 0.0822, 0.859], ["P", "4e", 0.3796, 0.7079, 0.7287], ["P", "4e", 0.3888, 0.6758, 0.5485], ["P", "4e", 0.4266, 0.5516, 0.8186]], "relaxed_in": "r²SCAN", "starting_structure": "a calculated one from the Materials Project"}, "values": {"host_band_gap_eV": 2.54, "stable_charges": [1, 0, -1], "further_charges_may_be_stable": true, "transition_levels": [{"charges": "+1/0", "above_valence_band_eV": 1.56, "below_conduction_band_eV": 0.98}, {"charges": "0/-1", "above_valence_band_eV": 1.8, "below_conduction_band_eV": 0.74}], "formation_energy_with_fermi_level_at_valence_band_top_eV": {"+1": 0.59, "0": 2.16, "-1": 3.96}, "formation_energy_with_fermi_level_in_mid_gap_eV": 1.87, "growth_for_these_energies": {"favours_the_defect": "most", "chemical_potentials_from_elements_at_0_K_eV": {"Se": -1.81, "P": -0.07}, "in_equilibrium_with": ["solid SrP₇ (structure by analogy)", "solid SrP₃ from the Materials Project", "solid SrSe from the Materials Project"]}, "unpaired_electrons": {"+1": 0, "0": 1, "-1": 0}, "capture_of_a_carrier": {"charge_before": 0, "captures": "hole", "zero_phonon_line_eV": 1.56, "relaxation_energy_eV": 0.64, "mean_phonon_energy_meV": 16, "huang_rhys_factor": 39.6, "classical_barrier_to_nonradiative_capture_eV": 0.34, "emission_peak_if_radiative_eV": 0.93, "emission_width_at_300_K_eV": 0.43}}, "ground_state": {"method": "r²SCAN", "program": "our DFT code", "energy_above_hull_meV_per_atom": 3, "magnetic_order": "none"}, "notes_on_the_results": {"notes": ["Charges from +1 to −3 were calculated, in a supercell of 68 atoms whose images lie 11.8 Å apart. There, at one mean-value k-point, away from Γ, VASP relaxed 23 defect structures with PBEsol, and then, with r²SCAN, the best at each charge that the defect held. A relaxation stops, often at its first step in the second functional, once it is predicted to gain under 4 meV more in the first or 8 meV in the second, and that gain is counted. One that runs out of steps may have up to 50 meV left. The size correction (after Kumagai and Oba) uses a static permittivity of 12.0 to 15.0 by axis. Of three sites it is on the one that is lowest at a charge of +1, by 0.67 and 0.88 eV in PBEsol. Its other charges were started only there, and on another site its levels may differ. Of the seven sites that P has, only three were calculated.", "Aligned by the mean electrostatic potential, HSE06's valence-band top lies 0.29 eV below r²SCAN's, and its conduction-band bottom 0.16 eV above r²SCAN's, whose gap is 2.10 eV with the supercell's settings. Unless it is said below, a deep level stays put while those edges move, so its depth changes by that edge's shift.", "At a charge of +1, it has 2 P at 2.27 to 2.36 Å, where P had 2 P at 2.16 to 2.21 Å. At a charge of 0, with one unpaired electron and 49% of the atoms' spin on one P, it has 1 P at 2.24 Å, where P had 2 P at 2.16 to 2.21 Å (of which 1 P is now 3.10 Å away), and lies 0.3 Å off the site. At a charge of −1, it has 1 P at 2.25 Å, where P had 2 P at 2.16 to 2.21 Å (of which 1 P is now 3.45 Å away), and lies 0.5 Å off the site, and one P atom has moved 0.8 Å away from the defect's site. At a charge of −3, it has 3 Sr at 2.80 to 2.98 Å and 3 P at 2.95 to 3.32 Å, where P had 2 P at 2.16 to 2.21 Å (of which 2 P are now 3.51 to 3.91 Å away), and lies 1.5 Å off the site, and 2 Sr atoms have moved 0.8 to 1.0 Å towards the defect's site.", "These energies put the crystal 3 meV per atom above its competing phases of other formulas, which is within the functional's error, so it is taken as level with them, which narrows the chemical potentials' range or fixes them.", "At a charge of 0 the defect can capture a hole from the valence-band top, which frees 1.56 eV. The atoms then move, by 6.3 amu^½ Å in mass-weighted distance, and give 0.64 eV to phonons, so the emission peaks at 0.93 eV. Of that relaxation, 0.09 eV is the correction for the cell's size, mostly for the ions' polarisation beyond it. The motion and its forces are only those within the cell. By the forces that set off that motion, the phonons' mean energy is 16 meV, and so the Huang–Rhys factor is 40. That makes the band 0.24 eV wide at half its height in the cold, and 0.43 eV at 300 K. The two states' parabolas cross 0.34 eV up, which is the classical barrier to capture without light. Any error in HSE06's gap passes into these energies. Stiff modes rule the phonons' mean energy, so the Huang–Rhys factor is a lower bound. In our tests in GaN, this method's emission peaks were 0.15 to 0.9 eV too low.", "At a charge of −3, but for the move of the conduction-band bottom to HSE06's, electrons are bound hardly more deeply than in the perfect crystal, if at all, and may lie on the host. So that charge isn't counted. Whether a charge more negative than −1 is stable isn't known, since that turns on an energy that this method can't give.", "These numbers aren't settled, and are only for information. With the Fermi level at the valence-band top, the formation energy came out at 6.36 eV at a charge of −2 and 8.63 eV at −3. Counted from the valence-band top, the runs put the level (−1/−3) at 2.33 eV.", "The charge 0 is stable by only 0.12 eV, which is within this method's error, so it may not be stable at all. Only the nearest neighbours are listed, so longer bonds may be left out. HSE06 often makes so wide a gap too narrow, by a few tenths of an eV or, in the widest, by over 2 eV, so levels may lie further from one edge or both than is given, and one just inside the true gap may be missed. The edges' error also passes into the formation energies of charged states, and of those with a shallow or localised carrier."]}, "run_times": {"this_property": ["Our DFT code, r²SCAN single point (34 atoms, 12 k-points): 18 s on 4 vCPUs (AMD EPYC).", "Our DFT code, HSE06 single point with band energies (34 atoms, 12 k-points, bands at 6 k-points): 5.8 min on 32 vCPUs (AMD EPYC).", "Our DFT code, r²SCAN single point with band energies (34 atoms, 45 k-points, bands at 4 k-points): 15 s on 16 vCPUs (AMD EPYC).", "Our DFT code, r²SCAN DFPT Γ-point phonons, permittivity and Born charges with their ground state (34 atoms, 24 k-points, further k-points of its own for the field's response): 5.3 min on 16 vCPUs (Intel Xeon).", "pydefect, finite-size charge corrections, 26 runs: 2 to 3 s each on 4 vCPUs, summing to 59 s.", "Its runs, timed or not, include those on the perfect crystal, and any on an element, but not those behind its hull of competing phases."]}}